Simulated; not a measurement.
{"formula": "Zr6Ge2Si", "space_group": "P-62m", "property": "Bader charges", "method": {"name": "r²SCAN, with Bader's analysis of the density", "program": "our DFT code", "known_error": "In our tests on over 100 crystals, our DFT code's and VASP's mean charges of an element differed by 0.01 e in the median, and by about 0.3 e at most, in perchlorates, where our DFT code's match a calculation with all the electrons."}, "notes": ["Sites are numbered by element in the order of the structure's list, and are given only where an element's atoms differ by 0.05 e or more.", "A Bader charge is not an oxidation state: in a salt it's usually smaller, and in an alloy it also counts how the atoms share the space.", "Our own script averages the atoms' charges, and gives any maximum of the density on a bond between two like atoms of a non-metal or metalloid to those atoms.", "Electrons between the atoms, as in an electride, count as an atom's unless the density has a maximum there."], "values": {"mean_charges_e": {"Zr": 1.01, "Ge": -1.91, "Si": -2.26}, "charges_of_unlike_sites_e": {"Zr1": 0.97, "Zr2": 1.06}, "mean_basin_volumes_Å3": {"Zr": 17.5, "Ge": 26.2, "Si": 24.0}}, "structure": {"cell": {"a": 7.413, "c": 3.813}, "sites": [["Zr", "3f", 0.2529, 0, 0], ["Zr", "3g", 0.5973, 0, 0.5], ["Ge", "2c", "1/3", "2/3", 0], ["Si", "1b", 0, 0, 0.5]], "relaxed_in": "r²SCAN", "starting_structure": "a calculated one from the Open Quantum Materials Database"}, "ground_state": {"method": "r²SCAN", "program": "our DFT code", "energy_above_hull_meV_per_atom": 20, "magnetic_order": "none"}, "run_times": {"this_property": ["Our DFT code, r²SCAN single point with Bader charges (9 atoms, 637 k-points): 43 s on 4 vCPUs (AMD EPYC)."]}}